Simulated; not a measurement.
{"material": "amorphous Si₈₄P₁₁B₅ oxide", "family": "silicate glasses and oxynitrides", "design": {"base": "Si", "second": "B", "second_percent": 5, "third": "P", "third_percent": 11, "fourth": null, "fourth_percent": 0, "nitrogen": 0}, "nominal_atomic_percent": {"B": 1.65, "O": 67.0, "P": 3.63, "Si": 27.72}, "method": "One cell of this glass, which learned potentials quenched from the melt and DFT then relaxed. One cell's values scatter about the glass's. Springs kept the hot anions from pairing. So fast a quench leaves more disorder than a real glass has, and the composition may really crystallise or unmix. VASP then calculated the cells in r²SCAN+rVV10 at one k-point, without spin. A cell counts as relaxed if no force is over 0.15 eV/Å. A learned potential proposes how the ions follow a strain or a field, and directions in which it slides are pinned. That can leave one cell's modulus a fifth too high. The moduli are Voigt's averages, an upper bound. Neighbours are counted within 1.32 times the cation's usual distance to its three nearest anions, and their means are over the cations. The mean bond length averages each kind of bond's median. The formation energy is from the elements' crystals and molecules, whose runs had their own cutoff and k-meshes, with no correction. The electrons' responses are plain r²SCAN's. The spectrum is of independent electrons on a finer mesh, with the empty bands raised by HSE06's shift. Tauc's line is fitted where α is 30,000 to 200,000 per cm, and no gap is given where it ends well below the cells' lowest transitions. The index is at 633 nm, from ε∞ in a finite field, with that spectrum's dispersion.", "check_against_measurements": {"summary": "Against measurements on dense films and bulk glasses of oxides and oxynitrides, this method's mean error, and its root-mean-square error in a change, were: density 1% low and 5% (45 cases); Young's modulus 18% low and 21% (29 cases); index 1% high and 3% (34 cases); dielectric constant κ 3% low and 37% (76 cases); Tauc gap 13% low and 23% (31 cases, and 1 with no value). Over amorphous materials of all sorts, they were 1% high and 2% for 50 bond lengths, and 1% high and 13% for 53 coordination numbers. No formation energy or thermal conductivity was compared.", "properties": {"density": {"bar": "met", "least_change_taken_as_resolved": "12%"}, "Young's modulus": {"bar": "missed, with an error in a change of 21% (23% among films), against a bar of 11% and 64% for predicting no change", "least_change_taken_as_resolved": "26%"}, "refractive index": {"bar": "missed, with an error in a change of 4.1% among films, against a bar of 3.5% and 19% for predicting no change", "least_change_taken_as_resolved": "7%"}, "dielectric constant κ": {"bar": "missed, with an error in a change of 37% (45% among films), against a bar of 15% and 90% for predicting no change", "least_change_taken_as_resolved": "57%"}, "Tauc gap": {"bar": "missed, with an error in a change of 23%, against a bar of 9% and 39% for predicting no change", "least_change_taken_as_resolved": "26%"}, "mean bond length": {"bar": "missed, with an error in a change of 2.7% among films, against a bar of 2% and 22% for predicting no change", "least_change_taken_as_resolved": "4%"}, "mean coordination number": {"bar": "missed, with an error in a change of 13% (15% among films), against a bar of 10% and 69% for predicting no change", "least_change_taken_as_resolved": "17%"}}}, "atoms_in_the_cell": {"B": 2, "O": 67, "P": 4, "Si": 27}, "density_g_per_cm3": 2.027, "youngs_modulus_gpa": 41.242, "mean_coordination": 3.939, "mean_bond_length_angstrom": 1.604, "formation_energy_ev_per_atom": -2.795, "static_dielectric_constant": 3.53, "refractive_index": 1.427, "tauc_gap_ev": 7.471, "bulk_modulus_gpa": 25.233, "shear_modulus_gpa": 16.798, "electronic_dielectric_constant": 2.015, "hse06_gap_between_levels_at_gamma_ev": 6.27, "failures": [], "structure_from_the_learned_potential": {"cubic_cell_side_angstrom": 11.737, "positions_angstrom": {"B": [[11.479, 4.282, 2.439], [4.75, 4.841, 1.722]], "O": [[0.132, 1.579, 7.84], [4.99, 9.759, 7.421], [7.011, 7.744, 0.982], [7.021, 11.034, 1.338], [6.258, 6.836, 7.951], [0.424, 8.694, 7.883], [3.262, 8.143, 8.509], [6.207, 3.441, 11.113], [1.711, 10.849, 4.611], [11.036, 1.835, 10.286], [6.592, 6.316, 10.511], [2.105, 6.983, 2.326], [7.896, 5.359, 0.856], [8.036, 8.004, 6.825], [4.279, 11.428, 2.024], [11.573, 11.066, 9.156], [3.329, 10.613, 9.418], [8.414, 2.842, 9.726], [11.202, 10.475, 3.236], [9.72, 9.483, 8.11], [3.463, 4.784, 2.244], [3.901, 9.41, 5.017], [5.567, 3.785, 1.892], [2.485, 10.246, 7.022], [1.263, 3.997, 7.242], [9.556, 7.389, 0.198], [2.461, 5.537, 0.189], [2.864, 5.901, 7.151], [4.297, 5.866, 9.347], [6.892, 2.314, 3.636], [10.911, 3.048, 5.957], [1.722, 6.244, 9.486], [8.141, 0.017, 3.68], [10.53, 8.166, 5.936], [11.384, 9.102, 1.012], [5.202, 5.932, 1.029], [8.4, 9.61, 11.461], [9.395, 0.674, 8.585], [9.378, 2.19, 4.064], [0.023, 1.041, 4.321], [10.214, 4.524, 1.962], [1.445, 8.391, 5.483], [5.842, 7.858, 5.744], [0.204, 6.661, 11.556], [1.908, 5.001, 4.973], [2.769, 10.04, 0.369], [10.752, 3.815, 8.59], [6.339, 4.317, 8.708], [9.736, 11.289, 1.183], [8.206, 0.423, 10.918], [2.933, 0.604, 11.654], [5.139, 10.979, 11.29], [0.902, 4.777, 1.883], [9.082, 9.007, 2.217], [9.885, 4.16, 11.215], [1.543, 0.08, 2.248], [7.786, 0.995, 5.723], [7.271, 5.759, 5.839], [6.352, 10.42, 5.267], [11.635, 3.444, 3.481], [8.93, 10.232, 5.741], [8.121, 2.906, 1.13], [6.61, 1.52, 9.098], [5.832, 1.457, 0.893], [11.115, 8.722, 10.222], [0.613, 4.156, 10.615], [0.454, 6.272, 6.678]], "P": [[2.226, 5.646, 1.767], [7.977, 1.536, 4.204], [6.89, 6.978, 6.52], [1.65, 5.262, 6.374]], "Si": [[0.291, 7.883, 6.48], [9.314, 8.959, 6.643], [5.892, 5.809, 9.157], [8.199, 1.224, 9.527], [11.615, 3.128, 7.399], [3.548, 10.957, 10.952], [1.22, 5.621, 10.883], [8.331, 11.097, 0.37], [5.557, 11.636, 1.001], [6.79, 3.095, 9.647], [3.52, 9.687, 8.126], [6.652, 6.279, 0.397], [2.784, 11.421, 1.315], [9.055, 4.232, 0.86], [10.991, 0.83, 8.987], [0.668, 11.497, 3.59], [5.274, 9.384, 5.863], [10.379, 9.984, 1.947], [7.765, 11.152, 5.173], [10.927, 3.481, 10.194], [10.937, 2.417, 4.478], [11.157, 9.521, 8.861], [6.488, 2.895, 0.915], [2.381, 9.711, 5.493], [3.039, 6.56, 8.641], [11.042, 7.97, 11.63], [8.455, 8.404, 0.818]]}}, "structure_relaxed_by_dft": {"cubic_cell_side_angstrom": 11.741, "positions_angstrom": {"B": [[11.491, 4.309, 2.423], [4.78, 4.828, 1.717]], "O": [[0.046, 1.594, 7.772], [5.027, 9.763, 7.419], [7.006, 7.76, 0.946], [7.067, 11.145, 1.413], [6.273, 6.791, 7.923], [0.44, 8.733, 7.921], [3.281, 8.094, 8.377], [6.272, 3.524, 11.172], [1.707, 10.931, 4.68], [11.019, 1.864, 10.236], [6.582, 6.332, 10.484], [2.158, 6.966, 2.271], [7.923, 5.404, 0.831], [7.976, 8.083, 6.831], [4.299, 11.523, 2.056], [11.56, 11.098, 9.141], [3.38, 10.47, 9.499], [8.425, 2.857, 9.724], [11.219, 10.438, 3.308], [9.712, 9.369, 8.295], [3.481, 4.749, 2.21], [3.891, 9.438, 5.035], [5.626, 3.798, 1.944], [2.519, 10.293, 7.067], [1.149, 4.003, 7.118], [9.564, 7.442, 0.154], [2.459, 5.484, 0.166], [2.81, 5.828, 7.13], [4.287, 5.838, 9.303], [6.901, 1.944, 3.235], [10.753, 3.037, 5.91], [1.723, 6.284, 9.489], [8.34, 11.581, 3.73], [10.499, 8.257, 6.006], [11.418, 9.034, 1.129], [5.214, 5.909, 0.999], [8.377, 9.667, 11.501], [9.348, 0.66, 8.587], [9.305, 2.173, 3.954], [11.694, 1.052, 4.292], [10.257, 4.602, 1.901], [1.421, 8.463, 5.509], [5.805, 7.817, 5.747], [0.195, 6.62, 11.582], [1.806, 5.102, 4.908], [2.822, 9.996, 0.479], [10.697, 3.845, 8.54], [6.325, 4.286, 8.724], [9.797, 11.268, 1.234], [8.303, 0.479, 10.994], [2.93, 0.534, 11.651], [5.178, 10.931, 11.365], [0.945, 4.759, 1.91], [9.072, 8.993, 2.231], [9.892, 4.21, 11.169], [1.539, 0.057, 2.275], [7.635, 1.031, 5.557], [7.375, 5.811, 5.815], [6.403, 10.341, 5.24], [11.572, 3.46, 3.468], [8.926, 10.379, 6.038], [8.184, 2.942, 1.116], [6.596, 1.508, 9.215], [5.825, 1.492, 0.75], [11.285, 8.796, 10.336], [0.607, 4.161, 10.544], [0.424, 6.333, 6.688]], "P": [[2.253, 5.621, 1.74], [7.984, 1.382, 4.02], [6.903, 6.989, 6.507], [1.574, 5.296, 6.323]], "Si": [[0.268, 7.95, 6.508], [9.29, 8.997, 6.788], [5.886, 5.789, 9.14], [8.202, 1.232, 9.582], [11.514, 3.139, 7.326], [3.586, 10.869, 11.022], [1.218, 5.616, 10.865], [8.373, 11.143, 0.431], [5.587, 11.688, 1.029], [6.793, 3.103, 9.704], [3.558, 9.66, 8.131], [6.655, 6.288, 0.366], [2.799, 11.426, 1.353], [9.085, 4.283, 0.824], [10.953, 0.84, 8.952], [0.656, 11.506, 3.621], [5.28, 9.36, 5.857], [10.399, 9.948, 2.014], [7.786, 11.135, 5.23], [10.907, 3.51, 10.141], [10.854, 2.42, 4.426], [11.195, 9.525, 8.942], [6.539, 2.896, 0.963], [2.38, 9.772, 5.535], [3.026, 6.528, 8.597], [11.09, 7.965, 11.689], [8.452, 8.424, 0.81]]}}, "run_times": ["melt and quench on the learned potential PET-MAD-S 1.6 (with VASP's single points, to correct its pressure), 6 runs (97 to 103 atoms): 5,389 to 8,066 s each on 4 vCPUs (AMD EPYC).", "r²SCAN+rVV10 relaxation in VASP, 6 runs (97 to 103 atoms): 253 to 998 s each on 16 vCPUs (AMD EPYC, Intel Xeon).", "r²SCAN response to a field in VASP, 4 runs (97 to 103 atoms): 1,377 to 2,858 s each on 16 vCPUs (AMD EPYC).", "r²SCAN response to a field in VASP (again, by damped steps, as the Born charges had missed their sum rule), 3 runs (100 to 103 atoms): 1,896 to 2,550 s each on 16 vCPUs (AMD EPYC).", "r²SCAN+rVV10 force constants in VASP, 4 runs (97 to 103 atoms): 467 to 669 s each on 16 vCPUs (AMD EPYC).", "r²SCAN+rVV10 elastic constants in VASP, 6 runs (97 to 103 atoms): 688 to 1,251 s each on 16 vCPUs (AMD EPYC, Intel Xeon).", "HSE06 levels in VASP, 4 runs (97 to 103 atoms): 134 to 189 s each on 16 vCPUs (AMD EPYC).", "r²SCAN optical spectrum in VASP, 4 runs (97 to 103 atoms): 515 to 1,171 s each on 16 vCPUs (AMD EPYC)."]}